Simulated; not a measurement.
{"formula": "Fe4OF6", "space_group": "C2/c", "property": "effective masses", "method": {"name": "r²SCAN+U without spin–orbit coupling or phonons, as the bare bands' conductivity masses, averaged over each edge's carriers at 300 K", "program": "The DFT code and BoltzTraP2 26.3.1"}, "notes": ["A carrier's mass is the harmonic mean over directions.", "The distance to the next band is the least at one k-point, among the states within 0.1 eV of the edge.", "The moments are held in their order, which a real crystal may have lost at 300 K. Another order, even of nearly the same energy, can halve or double a heavy mass.", "Values are capped at 50 mₑ. A heavier mass is only rough, and the interpolation's noise can make it far too light.", "These masses can depend strongly on the U, and with the same U two codes differed by a quarter in one of our tests. Real carriers in such a crystal may hop as small polarons, which are left out.", "Coordinates of k are in the reciprocal axes of the conventional cell.", "The remaining notes are on the crystal's structure and ground state.", "In our tests on five chlorides and bromides, the gap in r²SCAN with a U was up to 1.5 eV too narrow. We have tested no fluoride, whose gap may be several eV too narrow.", "r²SCAN+U can choose the wrong magnetic order, or give one to a crystal that really has none."], "caution": "Some of these results are doubtful; see the notes after them.", "structure": {"cell": {"a": 9.873, "b": 10.068, "c": 5.113, "beta": 88.44}, "sites": [["Fe", "8f", 0.1138, 0.1407, 0.0307], ["Fe", "8f", 0.1283, 0.3819, 0.4437], ["O", "4e", 0, 0.255, 0.25], ["F", "4e", 0, 0.5441, 0.25], ["F", "4e", 0, 0.9651, 0.25], ["F", "8f", 0.2104, 0.2705, 0.7465], ["F", "8f", 0.2379, 0.4681, 0.1289]], "relaxed_in": "r²SCAN+U (U = 2.5 eV on Fe)", "starting_structure": "a calculated one from the Materials Project"}, "values": {"electron_mass_mₑ": 0.58, "electron_masses_by_direction_mₑ": {"at 26° from c": 0.54, "along b": 0.59, "along [10−1]": 0.62}, "electron_density_of_states_mass_mₑ": 0.57, "effective_density_of_conduction_states_at_300_K_per_cm3": 1.1e+19, "conduction_bottom_at": "Γ", "distance_to_the_next_conduction_band_of_its_spin_eV": 0.86, "hole_mass_mₑ": "over 50", "hole_masses_by_direction_mₑ": {"at 12° from c": "over 50", "at 12° from the normal to the bc plane": "over 50", "along b": "over 50"}, "hole_density_of_states_mass_mₑ": 42, "effective_density_of_valence_states_at_300_K_per_cm3": 6.8e+21, "valence_top_at": "near k = (0.38, 0.04, 0.39)", "distance_to_the_next_valence_band_of_its_spin_eV": 0.0}, "ground_state": {"method": "r²SCAN+U", "program": "dft", "energy_above_hull_meV_per_atom": 36, "magnetic_order": "antiferromagnetic"}, "notes_on_the_results": {"notes": ["Holes, whose edge lies at a point near k = (0.38, 0.04, 0.39): 91 mₑ at 12° from c, 220 at 12° from the normal to the bc plane and 240 along b, with a harmonic mean of 150. Their density-of-states mass, with all bands and valleys, is 42.0 mₑ. At the edge's own wavevector, the next band of its spin lies 0.03 eV lower. Among the states within 0.1 eV of the edge, that vertical distance falls to zero.", "The remaining notes are on the crystal's structure and ground state.", "The lowest calculated mixture of competing phases rests on the fitted energy of Fe, with which that metal's compounds are usually off by 0.1 eV for each of its atoms, and seldom by over 0.3. Alloys and other metal-rich compounds of Fe are left out in r²SCAN+U, and one of them might lower the mixture."], "on_the_method": {"known_error": "We have no test on magnets or on bands as narrow as its holes', whose masses depend strongly on the functional and the U, and whose real carriers often hop as small polarons."}}, "run_times": {"this_property": ["r²SCAN+U single point with band energies, 6 runs (22 atoms, 144 k-points, spin-polarised): from 36 s (bands at 1 k-point) to 2.7 min (bands at 320 k-points) on 16 vCPUs (AMD EPYC), summing to 8.7 min.", "BoltzTraP2, band interpolation and Boltzmann transport (22 atoms, 10 bands, 239 irreducible k-points): 8 s on 4 vCPUs (AMD EPYC).", "Together these used 2.3 vCPU-hours."]}}